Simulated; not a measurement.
{"formula": "RbScCr2O8", "space_group": "C2/m", "property": "phonon spectrum", "method": {"name": "harmonic phonons by finite displacements in r²SCAN", "program": "The DFT code for the forces and phonopy 4.13 for the interpolation, with our own scripts for the force constants and sums", "known_error": "In our tests of r²SCAN on insulators without moments, the highest optical frequency at Γ, without any longitudinal shift, was typically 1.3% from the measured one (91 crystals) and the entropy at 298 K 1.2% (62), with nine in ten within about 6 and 4%, but one soft polar mode was 30% too low."}, "notes": ["The force constants are from frozen waves at 6 distinct wavevectors, on a superlattice that is at least 10 Å across.", "The LO–TO splitting is from Born charges and ε∞ found by perturbation theory with r²SCAN.", "The optical frequencies at Γ are without the shift of the longitudinal modes.", "The sums over the modes are given whether or not the crystal survives to each temperature, and leave out anharmonicity and thermal expansion.", "An instability between the calculated wavevectors could be missed, as could a weak one to a uniform strain.", "The Debye temperature is that of a Debye spectrum with the same mean frequency, and can lie far from the usual one, which rests on the sound waves.", "Wavevectors q are in the reciprocal axes of the conventional cell.", "The remaining notes are on the crystal's structure and ground state.", "In a chromate or an alkali metal's vanadate, the gap in r²SCAN can be too wide, as four were by 15 to 23% in our tests."], "caution": "Some of these results are doubtful; see the notes after them.", "values": {"has_imaginary_modes": false, "highest_frequency_cm-1": 1040, "optical_frequencies_at_gamma_cm-1": [45, 58, 75, 88, 91, 95, 108, 130, 139, 160, 187, 243, 251, 257, 345, 354, 359, 363, 376, 385, 391, 418, 425, 439, 441, 846, 849, 868, 879, 938, 966, 990, 1036], "highest_longitudinal_frequency_at_gamma_cm-1": 1040, "frequencies_at_zone_boundary_cm-1": {"q = (1, 0, 1/2)": [22, 49, 63, 64, 72, 93, 95, 98, 123, 138, 148, 149, 168, 201, 228, 241, 259, 326, 340, 347, 359, 371, 395, 396, 416, 424, 440, 466, 857, 858, 901, 938, 938, 996, 996, 1030], "q = (0, 0, 1/2)": [27, 36, 38, 39, 53, 76, 87, 94, 110, 112, 120, 137, 163, 181, 244, 249, 258, 348, 354, 363, 375, 380, 387, 390, 417, 426, 438, 457, 845, 850, 868, 879, 962, 966, 1038, 1038], "q = (1/2, 1/2, 0)": [32, 43, 54, 64, 74, 76, 108, 110, 139, 150, 150, 160, 178, 216, 219, 237, 261, 326, 334, 347, 360, 365, 382, 413, 419, 426, 440, 457, 866, 866, 880, 934, 945, 998, 1005, 1023], "q = (1, 0, 0)": [39, 42, 59, 71, 73, 74, 76, 116, 130, 134, 149, 150, 167, 200, 229, 242, 260, 327, 340, 352, 359, 367, 392, 398, 414, 425, 433, 468, 857, 859, 903, 937, 937, 992, 1008, 1030], "q = (1/2, 1/2, 1/2)": [43, 43, 60, 63, 80, 88, 97, 111, 136, 146, 146, 160, 179, 214, 221, 237, 261, 327, 334, 347, 361, 367, 383, 405, 420, 426, 438, 456, 864, 867, 886, 935, 936, 996, 1005, 1024]}, "dispersion_cm-1": {"(ζ, 0, 0)": {"ζ = 0": [0, 0, 0, 49, 58, 75, 89, 91, 95, 108, 130, 139, 160, 187, 251, 257, 300, 346, 354, 363, 371, 376, 391, 395, 418, 425, 439, 465, 846, 849, 879, 924, 966, 977, 1021, 1036], "ζ = 1/2*": [15, 27, 42, 55, 60, 77, 88, 102, 113, 117, 127, 164, 165, 187, 212, 260, 313, 319, 347, 350, 368, 376, 380, 402, 415, 426, 436, 472, 849, 856, 892, 931, 949, 986, 1014, 1035], "ζ = 1": [39, 42, 59, 71, 73, 74, 76, 116, 130, 134, 149, 150, 167, 200, 229, 242, 260, 327, 340, 352, 359, 367, 392, 398, 414, 425, 433, 468, 857, 859, 903, 937, 937, 992, 1008, 1030]}, "(0, ζ, 0)": {"ζ = 0": [0, 0, 0, 45, 60, 75, 88, 91, 96, 108, 130, 139, 169, 187, 243, 251, 313, 345, 359, 363, 374, 376, 385, 391, 418, 439, 441, 456, 846, 868, 879, 938, 966, 984, 990, 1036], "ζ = 1/2*": [22, 51, 55, 70, 72, 106, 110, 114, 130, 139, 148, 172, 177, 183, 217, 257, 296, 303, 337, 351, 360, 365, 378, 400, 416, 433, 437, 458, 862, 876, 884, 930, 946, 995, 1005, 1020], "ζ = 1": [39, 42, 59, 71, 73, 74, 76, 116, 130, 134, 149, 150, 167, 200, 229, 242, 260, 327, 340, 352, 359, 367, 392, 398, 414, 425, 433, 468, 857, 859, 903, 937, 937, 992, 1008, 1030]}, "(0, 0, ζ)": {"ζ = 0": [0, 0, 0, 46, 58, 75, 91, 95, 99, 108, 135, 139, 160, 187, 244, 251, 257, 346, 354, 363, 376, 380, 385, 391, 418, 425, 439, 456, 846, 849, 868, 879, 962, 966, 1036, 1040], "ζ = 1/4*": [17, 22, 36, 44, 49, 76, 90, 94, 103, 110, 130, 138, 161, 185, 244, 250, 258, 347, 354, 363, 375, 380, 386, 390, 417, 426, 438, 457, 845, 850, 868, 879, 962, 966, 1037, 1039], "ζ = 1/2": [27, 36, 38, 39, 53, 76, 87, 94, 110, 112, 120, 137, 163, 181, 244, 249, 258, 348, 354, 363, 375, 380, 387, 390, 417, 426, 438, 457, 845, 850, 868, 879, 962, 966, 1038, 1038]}}, "density_of_states": {"bin_width_cm-1": 100, "percent_of_modes": [19, 20, 8, 19, 12, 0, 0, 0, 8, 8, 6]}, "mean_frequency_cm-1": 389, "mean_frequency_by_element_cm-1": {"Rb": 66, "Sc": 263, "Cr": 451, "O": 430}, "debye_temperature_of_the_mean_frequency_K": 746, "widest_gap_cm-1": 369, "branch_groups": [{"branches": 28, "range_cm-1": [0, 476], "kinetic_energy_percent": {"O": 64, "Cr": 14, "Rb": 11, "Sc": 11}}, {"branches": 8, "range_cm-1": [845, 1040], "kinetic_energy_percent": {"O": 75, "Cr": 24}}], "zero_point_energy_meV_per_atom": 72.4, "vibrational_free_energy_meV_per_atom": {"50 K": 72, "100 K": 69, "200 K": 55, "298 K": 34, "600 K": -65, "1000 K": -250}, "vibrational_entropy_J_per_K_mol_atoms": {"50 K": 3.5, "100 K": 8.5, "200 K": 17.1, "298 K": 23.8, "600 K": 38.2, "1000 K": 50.1}, "isochoric_heat_capacity_J_per_K_mol_atoms": {"50 K": 5.2, "100 K": 9.6, "200 K": 15.2, "298 K": 18.3, "600 K": 22.4, "1000 K": 23.9}, "isochoric_specific_heat_at_298_K_J_per_g_K": 0.605, "mean_on_site_force_constant_N_per_m": {"Rb": 27, "Sc": 225, "Cr": 1014, "O": 270}, "rms_displacement_along_one_axis_at_298_K_Å": null, "rms_displacement_along_one_axis_at_0_K_Å": null, "rms_displacement_by_axis_at_298_K_Å": null}, "structure": {"cell": {"a": 9.052, "b": 5.607, "c": 8.099, "beta": 94.37}, "sites": [["Rb", "2a", 0, 0, 0], ["Sc", "2c", 0, 0, 0.5], ["Cr", "4i", 0.3697, 0, 0.7087], ["O", "4i", 0.225, 0, 0.5742], ["O", "4i", 0.3201, 0, 0.8938], ["O", "8j", 0.0299, 0.2576, 0.3187]], "relaxed_in": "r²SCAN", "starting_structure": "a calculated one from the Materials Cloud three-dimensional crystals database, as copied in the data set Massive Atomic Diversity"}, "ground_state": {"method": "r²SCAN", "program": "dft", "energy_above_hull_meV_per_atom": 0, "magnetic_order": "none"}, "notes_on_the_results": {"notes": ["No mode is imaginary at the wavevectors that were calculated. Between them the interpolation dips to 28i cm⁻¹ in a few modes, which is probably its own error. Calculated directly at q = (2/5, 0, 1/5), where it gave 25i, the lowest mode is 34 cm⁻¹.", "The zone's boundary is listed only where a wave doubles the cell. The softest mode there has 63% of its kinetic energy on Rb and 33% on O, and moves the atoms mostly along b. Rb moves furthest.", "The displacements are unsettled and may be far off, and the sums at 50 to 200 K are less sure than the rest, since they rest on the longest waves, which the interpolation makes too soft.", "The dispersion's lines are in the reciprocal axes of the conventional cell, and run from Γ up to the wave that doubles the primitive cell. A point with * is interpolated, which is least sure for the lowest branches, and can make a real mode imaginary. At ζ = 0 the longitudinal modes have their shift for that direction. Here the interpolation may well make the lowest modes too soft."]}, "run_times": {"this_property": ["r²SCAN single point, 28 runs (12 atoms): from 14 s (128 k-points) to 34 s (125 k-points) on 4 vCPUs (AMD EPYC), summing to 12 min.", "r²SCAN single point, 85 runs: from 16 s (24 atoms, 64 k-points) to 61 s (60 atoms, 25 k-points) on 16 vCPUs (AMD EPYC), summing to 31 min.", "r²SCAN DFPT permittivity and Born charges with their ground state (12 atoms, 75 k-points, further k-points of its own for the field's response): 11 s on 16 vCPUs (AMD EPYC).", "phonopy, phonon spectrum and thermal properties from given force constants (12 atoms): 3 s on 4 vCPUs (AMD EPYC).", "phonopy, phonon density of states from given force constants (12 atoms): 2 s on 4 vCPUs (AMD EPYC).", "phonopy, phonon dispersion from given force constants (12 atoms): 2 s on 4 vCPUs (AMD EPYC).", "Together these used 9.2 vCPU-hours."]}}